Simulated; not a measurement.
{"formula": "MgZn2Br6·6H2O", "space_group": "Immm", "property": "refractive index and optical absorption", "method": {"name": "r²SCAN+rVV10 by independent particles, moved to HSE06's gap, without excitons, local fields, phonons or spin–orbit coupling", "program": "dft", "known_error": "In our tests on three crystals of molecules or rare-gas atoms the refractive index was 6 to 9% too high, partly because their relaxed cells are denser than the measured ones."}, "notes": ["The onsets rest on HSE06's gap, which is too narrow in such crystals, and leave out excitons, which lower a real edge and so take back much of that error, or reverse it. In our two tests, that gap lay 0.3 and 0.4 eV above the measured edge of absorption.", "The remaining notes are on the crystal's structure and ground state.", "In a crystal of molecules, the gap in r²SCAN+rVV10 was typically 35 to 45% narrower than by G₀W₀ in our tests."], "caution": "Some of these results are doubtful; see the notes after them.", "values": {"refractive_index_at_long_wavelengths": 1.69, "electronic_permittivity": 2.85, "refractive_index_at_589_nm": 1.71, "refractive_index_at_589_nm_by_polarisation": {"along a": 1.7, "along b": 1.71, "along c": 1.73}, "birefringence_at_long_wavelengths": 0.026, "birefringence_at_589_nm": 0.026, "abbe_number": 36, "onset_of_direct_absorption_at_1_per_μm_eV": 5.14, "onset_above_band_gap_eV": 0.05, "onset_of_direct_absorption_at_10_per_μm_eV": 5.78, "direct_absorption_at_589_nm_per_μm": 0, "efficiency_of_an_ideal_solar_cell_0.5_μm_thick_by_direct_absorption_percent": 0.0}, "structure": {"cell": {"a": 7.613, "b": 10.109, "c": 10.613}, "sites": [["Mg", "2a", 0, 0, 0], ["Zn", "4j", 0.5, 0, 0.3488], ["O", "4i", 0, 0, 0.193], ["O", "8n", 0.1878, 0.1465, 0], ["H", "8l", 0, 0.0784, 0.2457], ["H", "16o", 0.2632, 0.1615, 0.0725], ["Br", "4f", 0.2449, 0.5, 0], ["Br", "8l", 0, 0.3098, 0.2845]], "relaxed_in": "r²SCAN+rVV10", "starting_structure": "a calculated one from the Materials Project"}, "ground_state": {"method": "r²SCAN+rVV10", "program": "dft", "energy_above_hull_meV_per_atom": 0, "magnetic_order": "none"}, "notes_on_the_results": {"notes": ["Every transition is moved up by 0.78 eV, which makes the least direct gap 5.09 eV, as in HSE06. That is also its band gap.", "The transition across r²SCAN+rVV10's least direct gap, at Γ, is allowed: its Kane energy 2|p|²/m is 2.53 eV, as a mean over polarisations (7.6 along a, 0.00 along b and 0.00 along c). Another strong transition lies only 0.07 eV higher, and isn't counted.", "Some polarisation reaches 1 per μm at 5.10 eV, and at 5.41 eV all of them do, a spread of 0.31 eV. By axis, it is first reached at 5.10 eV along a, 5.17 eV along b and 5.41 eV along c.", "Up to 12 eV, the mean ε₂, smoothed by 0.1 eV, has peaks of 2.1 at 6.6 eV, 3.4 at 8.5 eV and 4.8 at 9.4 eV.", "Spin–orbit coupling, which is left out, narrows the least direct gap by 0.13 eV, and may move the onsets by as much."]}, "run_times": {"this_property": ["HSE06 single point with band energies (27 atoms, 16 k-points, bands at 3 k-points): 13 s on 16 vCPUs (AMD EPYC).", "r²SCAN+rVV10 single point with independent-particle optics (27 atoms, 45 k-points, 148 bands, k·p interpolation between the k-points): 71 s on 4 vCPUs (AMD EPYC).", "r²SCAN+rVV10 single point with independent-particle optics (27 atoms, 45 k-points, 1 k-point for the optics, 49 empty bands): 40 s on 4 vCPUs (AMD EPYC).", "Together these used 11 vCPU-minutes."]}}